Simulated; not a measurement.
{"formula": "Ca4Pd7Au6", "space_group": "Im-3m", "property": "orbital make-up of the electronic states", "method": {"name": "r²SCAN, with Löwdin's projections of the states", "program": "our DFT code", "known_error": "In our tests on 61 crystals, our DFT code and VASP agreed within 0.05 eV on a centre and 1 point on a share nine times in ten, but another choice of orbitals often changes a share by 10 to 60% of itself, and typically moves a centre by 0.1 eV, or by 0.3 for an early metal's d and 0.7 for a metal's p."}, "notes": ["Our DFT code projects the states on free atoms' orbitals, made orthogonal by Löwdin's method, and our own script averages over energy, so counts and shares are approximate.", "A shell's centre is the mean energy of the middle 80% of its filled states, over all its element's atoms, and its marks are the means around their 10% and 90% points. Its count includes its share of the bonds, so a formally empty shell has one too.", "Energies are from the Fermi level, and states are counted down to −12 eV. A shell may have gaps between its marks, so its centre is a mean and needn't be a level. Weight in a distant band can pull a mark far out, and the centre too.", "Densities of states are of both spins, and are converged to about 5%, except beside narrow peaks and in dips. Those at the Fermi level are averaged over about 0.1 eV, so beside a steep edge they take in its tail.", "The empty d shell of Ca is projected on for the shares, and not for the counts.", "The d shell of Ca is wide enough to take in part of the neighbours' states, so its weight at the Fermi level can be too high.", "These states are calculated without spin–orbit coupling, which would split Au 5d."], "caution": "Some of these results are doubtful; see the notes after them.", "structure": {"cell": {"a": 8.648}, "sites": [["Ca", "8c", 0.25, 0.25, 0.25], ["Pd", "2a", 0, 0, 0], ["Pd", "12d", 0.25, 0, 0.5], ["Au", "12e", 0.304, 0, 0]], "relaxed_in": "r²SCAN", "starting_structure": "a calculated one from the Alexandria database"}, "values": {"filled_shells": {"Pd 4d": {"electrons_per_atom": 9.5, "centre_eV": -2.61, "lower_mark_eV": -5.0, "upper_mark_eV": -1.4}, "Au 5d": {"electrons_per_atom": 9.8, "centre_eV": -4.58, "lower_mark_eV": -5.4, "upper_mark_eV": -2.2}}, "states_at_the_fermi_level_per_eV_per_atom": 0.26, "mean_states_per_eV_per_atom_in_ranges_from_the_fermi_level": {"−1.5 to 0 eV": 0.58, "−0.3 to 0 eV": 0.3, "0 to 0.3 eV": 0.33, "0 to 1.5 eV": 0.38}, "shares_at_the_fermi_level_percent": {"Pd 4d": 24, "Ca 3d": 13, "Au 5d": 8, "the rest": 55}, "states_at_the_fermi_level_per_eV_per_atom_of_its_element": {"Ca 3d": 0.15, "Pd 4d": 0.15, "Au 5d": 0.056}}, "ground_state": {"method": "r²SCAN", "program": "our DFT code", "energy_above_hull_meV_per_atom": 40, "magnetic_order": "none"}, "notes_on_the_results": {"notes": ["Within 1.5 eV of the Fermi level the density of states, per eV and atom and averaged over about 0.1 eV, is highest (1.68) at −1.35 eV. Within 1.5 eV of the Fermi level it is lowest (0.23) at −0.55 eV.", "The rest of the states lies in shells that aren't named, such as most elements' outer s, or in no orbital, as between the atoms. At the Fermi level it is so large that the named shells are a poor description. Most metals' empty p shells aren't projected on, so their neighbours' counts and shares take in part of that weight."]}, "run_times": {"this_property": ["Our DFT code, r²SCAN single point with density of states, 2 runs (17 atoms, 6×6×6 k-mesh, 11×11×11 k-mesh for the density of states): 31 to 32 s each on 16 vCPUs (Intel Xeon).", "Of these, the runs added for the analysis of the shells (methods run: r²SCAN) used 8.5 vCPU-minutes.", "Of these, the runs added for the analysis of the Fermi level (methods run: r²SCAN) used 8.3 vCPU-minutes.", "A calculation may also rest on runs that weren't added for it."]}}